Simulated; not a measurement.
{"formula": "Pd8Cu2Au3", "space_group": "P2/m", "property": "electric field gradients and quadrupole couplings", "method": {"name": "r²SCAN", "program": "our DFT code", "known_error": "These runs use's own PAW data, which differ from the ground state's."}, "notes": ["The gradients are for atoms at rest. Vzz is the tensor's principal value of largest size. A coupling is the size of eQVzz/h, for the isotope's tabulated quadrupole moment Q (Stone, IAEA, INDC(NDS)-0833, 2021). A site's number counts its element's sites in the structure's order.", "Spin–orbit coupling is left out, which can move the gradients at and beside Au. In our tests it moved some heavy elements' by next to nothing, and Bi's in Bi₂Se₃ by over half."], "caution": "Some of these results are doubtful; see the notes after them.", "structure": {"cell": {"a": 6.244, "b": 4.01, "c": 8.225, "beta": 102.93}, "sites": [["Pd", "2m", 0.106, 0, 0.6723], ["Pd", "2m", 0.4481, 0, 0.1571], ["Pd", "2n", 0.1644, 0.5, 0.2461], ["Pd", "2n", 0.3864, 0.5, 0.6189], ["Cu", "2m", 0.3114, 0, 0.4267], ["Au", "1a", 0, 0, 0], ["Au", "2n", 0.2734, 0.5, 0.9216]], "relaxed_in": "r²SCAN", "starting_structure": "a calculated one from the Alexandria database"}, "values": {"sites": {"Pd1": {"Vzz_1e21_V_per_m2": -3.31, "asymmetry": 0.12, "isotope": "105Pd", "quadrupole_coupling_size_MHz": 52.9, "highest_NQR_line_MHz": 15.8}, "Pd2": {"Vzz_1e21_V_per_m2": 0.57, "asymmetry": 0.12, "isotope": "105Pd", "quadrupole_coupling_size_MHz": 9.18, "highest_NQR_line_MHz": 2.75}, "Pd3": {"Vzz_1e21_V_per_m2": -2.86, "asymmetry": 0.32, "isotope": "105Pd", "quadrupole_coupling_size_MHz": 45.6, "highest_NQR_line_MHz": 13.4}, "Pd4": {"Vzz_1e21_V_per_m2": -2.75, "asymmetry": 0.22, "isotope": "105Pd", "quadrupole_coupling_size_MHz": 43.8, "highest_NQR_line_MHz": 13.0}, "Cu": {"Vzz_1e21_V_per_m2": 0.53, "asymmetry": 0.17, "isotope": "63Cu", "quadrupole_coupling_size_MHz": 2.83, "highest_NQR_line_MHz": 1.42}, "Au1": {"Vzz_1e21_V_per_m2": 2.23, "asymmetry": 0.72, "Vzz_axis": "at 73° to its shortest bond (to Au)", "isotope": "197Au", "quadrupole_coupling_size_MHz": 29.5, "highest_NQR_line_MHz": 15.9}, "Au2": {"Vzz_1e21_V_per_m2": 1.63, "asymmetry": 0.24, "Vzz_axis": "at 23° to its shortest bond (to Pd)", "isotope": "197Au", "quadrupole_coupling_size_MHz": 21.6, "highest_NQR_line_MHz": 10.9}}}, "ground_state": {"method": "r²SCAN", "program": "our DFT code", "energy_above_hull_meV_per_atom": 92, "magnetic_order": "none"}, "notes_on_the_results": {"notes": ["By Löwdin's projections in our DFT code, Au1's d orbitals hold 9.74 electrons, and dxy + dx²−y² − (dxz + dyz)/2 − dz² is −0.01, with z along the axis of Vzz; Au2's d orbitals hold 9.72 electrons, and dxy + dx²−y² − (dxz + dyz)/2 − dz² is +0.01, with z along the axis of Vzz. These counts move charge from anions to cations, so they compare only between sites with like neighbours, and to about 0.03 electron. A positive imbalance makes Vzz more positive, but uneven p orbitals, which aren't counted, often outweigh it.", "The gradient at Pd1, Pd2, Pd3 and Pd4 is what is left of large parts that cancel. In our repeats of gradients over 0.3 × 10²¹ V/m² that passed our other checks, our DFT code's and VASP's sizes differed by over a quarter at 3 of 36 sites of Pd.", "The gradient at Au1 and Au2 is less sure than the known error says. Those of linear gold(I) were 11 to 38% too small, and those of square-planar gold(III) up to 1.9 mm/s off, most of all where the measured one is near zero.", "At Pd1, Pd2, Pd3, Pd4 and Cu, a coarser mesh of k-points may change the gradient by up to a quarter, or by 0.04 × 10²¹ V/m² where it is small."]}, "run_times": {"this_property": ["Our DFT code, r²SCAN single point with electric field gradients (13 atoms, 880 k-points): 37 s on 16 vCPUs (Intel Xeon).", "Our DFT code, r²SCAN single point with electric field gradients on a coarser k-mesh as a check (13 atoms, 432 k-points): 1.9 min on 4 vCPUs (Intel Xeon).", "Our DFT code, r²SCAN single point (13 atoms, 432 k-points): 56 s on 16 vCPUs (Intel Xeon).", "Together these used 32 vCPU-minutes."]}}